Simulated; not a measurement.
{"formula": "WS2", "space_group": "P-6m2", "property": "Seebeck coefficient against doping and temperature", "of": {"carriers": "holes"}, "method": {"name": "Boltzmann equation at a constant relaxation time, on r²SCAN's bands with spin–orbit coupling and without rVV10", "program": "The DFT code and BoltzTraP2 26.3.1", "known_error": "In our only tests with gaps over 1 eV in r²SCAN, on three oxides and TiCoSb, whose gaps reach 2.2 eV, it fell short of all 14 measured coefficients, typically by a third. Our checks add no k-points between the lines that a note describes, so a value can occasionally be off by several times what they show, above all where many bands cross near an edge, as in a supercell."}, "notes": ["Each mass is that of one parabolic band with as many holes and the same conductivity or Seebeck coefficient.", "The values without an axis are for grains of all orientations side by side.", "While one sign of carrier conducts, the coefficient depends on how the relaxation time changes with energy, and not on its length. The second set of values has scattering in proportion to the density of states, which in doped crystals missed measurements by more, nearly always falling short, and sometimes had the wrong sign.", "Doping only moves the Fermi level in the static crystal's bands, which is crude at 10²¹ per cm³. Phonon drag and polarons are left out, and whether the crystal can be so doped or so heated isn't calculated.", "The remaining notes are on the crystal's structure and ground state.", "The gap in r²SCAN+rVV10 is typically 20 to 30% too narrow, by our tests."], "caution": "Some of these results are doubtful; see the notes after them.", "structure": {"cell": {"a": 3.169, "c": 19.319}, "sites": [["W", "1a", 0, 0, 0], ["W", "2h", "1/3", "2/3", 0.3233], ["S", "2g", 0, 0, 0.2424], ["S", "2g", 0, 0, 0.4042], ["S", "2h", "1/3", "2/3", 0.0809]], "relaxed_in": "r²SCAN+rVV10", "starting_structure": "a calculated one from the Alexandria database"}, "values": {"net_doping_per_cm3": [1e+18, 1e+19, 1e+20, 1e+21], "seebeck_coefficient_microvolt_per_K": {"300 K": [448, 254, 86, 39], "600 K": [533, 336, 154, 67], "900 K": [577, 398, 213, 93]}, "seebeck_coefficient_with_scattering_by_density_of_states_microvolt_per_K": {"300 K": [405, 214, 71, 5], "600 K": [495, 299, 122, 13], "900 K": [540, 346, 158, 26]}, "seebeck_coefficient_by_axis_microvolt_per_K": {"a": {"300 K": [458, 264, 96, 43], "600 K": [543, 346, 158, 73], "900 K": [580, 401, 212, 99]}, "c": {"300 K": [420, 223, 32, 24], "600 K": [493, 297, 130, 43], "900 K": [558, 382, 215, 69]}}, "conductivity_over_relaxation_time_1e18_per_ohm_m_s": {"300 K": [0.036, 0.35, 3.1, 33], "600 K": [0.033, 0.32, 3.1, 32], "900 K": [0.032, 0.31, 3.0, 31]}, "conductivity_over_relaxation_time_by_axis_1e18_per_ohm_m_s": {"a": {"300 K": [0.04, 0.4, 4.0, 39], "600 K": [0.04, 0.39, 3.9, 39], "900 K": [0.04, 0.39, 3.9, 38]}, "c": {"300 K": [0.028, 0.27, 1.5, 22], "600 K": [0.019, 0.18, 1.3, 19], "900 K": [0.016, 0.15, 1.4, 16]}}, "undoped_seebeck_coefficient_microvolt_per_K": {"600 K": -190, "900 K": -135}, "undoped_seebeck_coefficient_with_scattering_by_density_of_states_microvolt_per_K": {"600 K": 608, "900 K": 472}, "undoped_seebeck_coefficient_by_axis_microvolt_per_K": {"a": {"600 K": -169, "900 K": -129}, "c": {"600 K": -267, "900 K": -161}}, "undoped_conductivity_over_relaxation_time_1e18_per_ohm_m_s": {"600 K": 7.7e-05, "900 K": 0.0064}, "undoped_conductivity_over_relaxation_time_by_axis_1e18_per_ohm_m_s": {"a": {"600 K": 9.2e-05, "900 K": 0.0079}, "c": {"600 K": 4.8e-05, "900 K": 0.0034}}, "undoped_carriers_of_each_sign_per_cm3": {"600 K": 1100000000000000.0, "900 K": 9.6e+16}, "fermi_level_below_the_valence_band_top_eV": {"300 K": [-0.07, -0.01, 0.1, 0.45], "600 K": [-0.2, -0.07, 0.08, 0.44], "900 K": [-0.34, -0.16, 0.05, 0.42]}, "conductivity_mass_in_electron_masses": {"300 K": [0.79, 0.8, 0.9, 0.85], "600 K": [0.87, 0.87, 0.92, 0.88], "900 K": [0.9, 0.9, 0.92, 0.92]}, "seebeck_mass_in_electron_masses": {"300 K": [0.7, 0.7, 0.65, 1.3], "600 K": [0.68, 0.68, 0.69, 1.1], "900 K": [0.73, 0.74, 0.77, 1.1]}, "highest_power_factor_over_relaxation_time_1e10_W_per_m_K2_s": {"300 K": 5.0, "600 K": 14, "900 K": 27}, "doping_at_that_power_factor_per_cm3": {"300 K": 9e+20, "600 K": 9e+20, "900 K": 1e+21}, "seebeck_coefficient_at_that_power_factor_microvolt_per_K": {"300 K": 40, "600 K": 70, "900 K": 95}, "with_a_coefficient_of_at_least_100_microvolt_per_K": {"highest_power_factor_over_relaxation_time_1e10_W_per_m_K2_s": {"300 K": 2.9, "600 K": 8.7, "900 K": 27}, "doping_at_that_power_factor_per_cm3": {"300 K": 3e+19, "600 K": 3e+20, "900 K": 9e+20}, "seebeck_coefficient_at_that_power_factor_microvolt_per_K": {"300 K": 157, "600 K": 100, "900 K": 100}}, "gap_of_these_bands_eV": 1.17}, "ground_state": {"method": "r²SCAN+rVV10", "program": "dft", "energy_above_hull_meV_per_atom": 8, "magnetic_order": "none"}, "notes_on_the_results": {"notes": ["The undoped crystal's own electrons and holes change the coefficient by 10 μV/K or more up to 10¹⁸ per cm³ at 900 K, and the second set's often at heavier doping and lower temperature too. Those values hang on the gap, and on giving electrons and holes the same relaxation time. r²SCAN usually makes a gap too narrow. HSE06 gives these bands a gap of 1.59 eV.", "The bands have a gap of 1.17 eV, against a gap of 1.25 eV without spin–orbit coupling.", "The sums count the calculated bands' states within 1.2 eV of the band edges, with BoltzTraP2's limit on the Fermi function's argument (fd._FD_XMAX) set to 60. For the second set, our script finds the mean squared velocity at each energy in bins of 0.005 meV, on up to eight randomly shifted k-meshes.", "BoltzTraP2 interpolated the bands from 429 k-points that symmetry leaves distinct, and misses further points near the edges by about 1 meV. The crystal's lattice planes lie up to 19.3 Å apart, so each k-point near a band edge was put on a line of 16 across the zone, at right angles to those planes. As a check, the sums were repeated with lines of half as many, and with a Fourier series that is smoother from one line to the next, each time with other random shifts. That changes the given tables of Seebeck coefficients and conductivities by 4% or less, with a coefficient's size taken as at least 86 μV/K and at most 500.", "The undoped values hang on the gap, and the coefficient above all on the assumption that electrons and holes have the same relaxation time. At 600 and 900 K the two sets disagree even in its sign, so the bands alone don't settle it. At 600 and 900 K they hold only for a perfect crystal, since a real one's defects can outnumber so few carriers. At 300 K so few carriers cross the gap that they aren't given.", "The highest power factor is sought among the dopings of 10¹⁷ to 10²¹ per cm³ that give the coefficient the carriers' own sign, and leave the Fermi level within 0.5 eV of the gap. At 300, 600 and 900 K its coefficient is under 100 μV/K in size, so the carriers' own conduction of heat would leave a poor thermoelectric.", "The remaining notes are on the crystal's structure and ground state.", "The crystal lies 8 meV per atom above another structure of this formula, a measured one (COD 9012191) in space group P6_3/mmc."]}, "run_times": {"this_property": ["r²SCAN single point, 2 runs (9 atoms): 6 s (98 k-points) and 12 s (288 k-points) on 4 vCPUs (AMD EPYC).", "r²SCAN single point with band energies, 3 runs (9 atoms, 98 k-points): from 6 s (bands at 8 k-points) to 14 s (bands at 67 k-points) on 4 vCPUs (AMD EPYC), summing to 29 s.", "r²SCAN+SOC single point with band energies, 3 runs (9 atoms, 98 k-points): from 10 s (bands at 28 k-points) to 20 s (bands at 98 k-points) on 16 vCPUs, summing to 41 s.", "r²SCAN+SOC single point with band energies, 2 runs (9 atoms, 98 k-points): 3.1 min (bands at 154 k-points) and 4.4 min (bands at 153 k-points) on 4 vCPUs (Intel Xeon).", "BoltzTraP2, band interpolation and Boltzmann transport, 3 runs (9 atoms, 18 bands): from 42 s (241 irreducible k-points) to 83 s (429 irreducible k-points) on 4 vCPUs (AMD EPYC), summing to 3.3 min.", "Together these used 57 vCPU-minutes."]}}